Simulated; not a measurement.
{"formula": "Ga2AlSb3", "space_group": "I-4m2", "property": "self-trapping of a carrier as a small polaron", "of": {"carrier": "hole"}, "method": {"name": "r²SCAN+rVV10 supercell at one k-point, searched from several distortions in PBEsol, with the carrier's self-interaction avoided by taking its energy from an orbital of the distorted, neutral cell and its forces from a run with a twentieth of it", "program": "VASP 6.6.1, with our DFT code for the permittivities", "known_error": "In 34 cases in oxides and halides, of which only three were free holes, it agreed with measurement on whether a carrier traps itself."}, "notes": ["A starting distortion around a single atom was calculated for Sb and Ga, and for no other element.", "The values leave out spin–orbit coupling.", "The remaining notes are on the crystal's structure and ground state.", "Without spin–orbit coupling, a narrow gap in r²SCAN+rVV10 of a compound of Sb, Te, Hg or Tl can be too wide as well as too narrow.", "With spin–orbit coupling a gap in r²SCAN+rVV10 is usually too narrow, so it needn't be nearer the real one than the gap without."], "values": {"trapping_energy_eV": 0.0}, "structure": {"cell": {"a": 4.329, "c": 18.37}, "sites": [["Ga", "4e", 0, 0, 0.3328], ["Al", "2a", 0, 0, 0], ["Sb", "2c", 0, 0.5, 0.25], ["Sb", "4f", 0, 0.5, 0.584]], "relaxed_in": "r²SCAN+rVV10", "starting_structure": "a guess, made by putting other elements into another crystal's structure, and relaxing or resizing it with learned potentials"}, "ground_state": {"method": "r²SCAN+rVV10", "program": "our DFT code", "energy_above_hull_meV_per_atom": 3, "magnetic_order": "none"}, "notes_on_the_results": {"notes": ["The supercell has 54 atoms, and its images lie 13.0 Å apart. In that cell, at one mean-value k-point, away from Γ, VASP relaxed three starting distortions with PBEsol, in which none bound the hole, and then the likeliest of them with r²SCAN+rVV10. In r²SCAN+rVV10, at that k-point, the undistorted cell's highest filled orbital is 75% on Sb and 21% on Ga, counting only what lies within spheres about the atoms.", "No self-trapped hole was found. From the likeliest starting structure it spread too far to count as localised in both functionals, even when the forces that it exerts on the atoms were artificially increased. So the trapping energy is given as 0. A large polaron, wider than the cell, isn't ruled out."]}, "run_times": {"this_property": ["Our DFT code, r²SCAN single point, 2 runs (6 atoms): 6 s (64 k-points) and 9 s (243 k-points) on 4 vCPUs (AMD EPYC).", "Our DFT code, r²SCAN single point with band energies, 2 runs (6 atoms, 147 k-points): 8 s (bands at 12 k-points) and 14 s (bands at 92 k-points) on 4 vCPUs (AMD EPYC).", "Our DFT code, r²SCAN DFPT Γ-point phonons, permittivity and Born charges with their ground state (6 atoms, 147 k-points, 1,176-point k-mesh for the density and further k-points of its own for the field's response): 53 s on 16 vCPUs (AMD EPYC)."]}}